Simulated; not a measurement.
{"formula": "Zr4CoZn3", "space_group": "P4/mmm", "property": "magnetic ground state among collinear orders", "method": {"name": "r²SCAN", "program": "dft", "known_error": "On metals of V to Ni other than oxides and halides in our tests, it told rightly whether a magnet has a net moment or is an antiferromagnet in 82 of 96, made strong magnets' net moments 14% too large on average, and gave moments to 13 of 22 that have no magnetic order. Its competing phases and elements may have used any of our builds. Put on one zero, their energies agreed within 0.13 meV per atom in nine of ten, but about one magnetic run in fifty ended in another state."}, "notes": ["The moments are spins alone, and a site's is that within a sphere whose radius is about 0.4 of its atom's shortest bond.", "A label such as Zr1 counts that element's sites, in the structure's order.", "r²SCAN puts the magnetic metals Cr, Fe and Co too low in energy beside many of their compounds, so one that has been made can seem unstable, most of all where that element is among its competing phases.", "Plain r²SCAN's moments in the antiferromagnetic metals that we tested were about right where the measured ones are large, but 1 to 2 μB too high where those are about 2 μB or less. Plain r²SCAN also gives moments, small or large, to many metals that have no magnetic order."], "caution": "Some of these results are doubtful; see the notes after them.", "structure": {"cell": {"a": 3.28, "c": 13.328}, "sites": [["Zr", "2g", 0, 0, 0.1182], ["Zr", "2g", 0, 0, 0.3727], ["Co", "1c", 0.5, 0.5, 0], ["Zn", "1d", 0.5, 0.5, 0.5], ["Zn", "2h", 0.5, 0.5, 0.2453]], "relaxed_in": "r²SCAN", "starting_structure": "a calculated one from the Alexandria database"}, "values": {"magnetic_order": "antiferromagnetic", "kind_of_order_is_decided_in_this_method": true, "net_moment_μB_per_formula_unit": 0.0, "site_moments_μB": {"Zr1": [0.05, -0.05], "Zr2": [0.04, -0.04], "Co": [1.64, -1.64]}, "list_of_orders": [{"order": "the ground state's order (spins opposed in none of the Co–Co pairs at 3.28 Å and all at 13.33 Å)", "energy_meV_per_magnetic_atom": -4.0}, {"order": "parallel spins", "energy_meV_per_magnetic_atom": 0}, {"order": "spins opposed in half of the Co–Co pairs at 3.28 Å and half at 13.33 Å", "energy_meV_per_magnetic_atom": 12.0}, {"order": "spins opposed in half of the Co–Co pairs at 3.28 Å and all at 13.33 Å", "energy_meV_per_magnetic_atom": 13.2}, {"order": "spins opposed in all of the Co–Co pairs at 3.28 Å and all at 13.33 Å", "energy_meV_per_magnetic_atom": 23}]}, "ground_state": {"method": "r²SCAN", "program": "dft", "energy_above_hull_meV_per_atom": 12}, "notes_on_the_results": {"notes": ["By their coarse meshes of k-points, the list's energies can be several meV off.", "Spins are parallel out to 13.12 Å, and opposed in all of the Co–Co pairs at 13.33 Å and in none at 13.52 Å. The spins form alternating (001) layers, 13.3 Å apart.", "This is the lowest state found from nine collinear starts. The list's distances and energies, per Co, are from rougher runs with fewer k-points, on the structure relaxed from parallel spins. With the full k-points, and relaxed only where that promised a gain, this state lies 4.1 meV per Co below parallel spins. Relaxing this order promised next to no gain, so its structure is the one to which the parallel start relaxed. The list leaves out further states, from +18.5 up."]}}